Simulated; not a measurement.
{"formula": "BiB3O6", "space_group": "C2", "property": "the elastic constants, and the bulk, shear and Young's moduli", "method": {"name": "small strains, starting from the crystal as relaxed in revTPSS", "program": "VASP 6.6.1", "run_in": "revTPSS", "as_run": ["VASP strained the relaxed crystal, in revTPSS."], "by_quantity": ["bulk modulus: revTPSS, Hill's mean"], "in_general": "The cell is strained slightly along each independent direction, its atoms are relaxed, and the elastic constants are read from the stresses, in the ground state's own method and magnetic order. The moduli are Hill's means for a dense polycrystal at 0 K. They say how a perfect crystal gives at first, and nothing of when it yields or breaks. Our DFT code, VASP or ABINIT gives the forces and stresses, and our own scripts fit the constants to them. Outside our DFT code they also relax the atoms, and they correct VASP's stress for its cutoff."}, "notes": ["VASP strained the relaxed crystal, in revTPSS."], "caution": "Some of these results are doubtful; see the notes after them.", "values": {"bulk_modulus_in_GPa": 46, "shear_modulus_in_GPa": 25, "Young's_modulus_in_GPa": 64}, "structure": {"cell": {"a": 6.951, "b": 5.36, "c": 6.613, "beta": 105.26}, "sites": [["Bi", "2a", 0, 0, 0], ["B", "2b", 0, 0.7415, 0.5], ["B", "4c", 0.2503, 0.5782, 0.3056], ["O", "4c", 0.0931, 0.907, 0.6832], ["O", "4c", 0.1535, 0.5838, 0.4562], ["O", "4c", 0.2132, 0.713, 0.1225]], "relaxed_in": "revTPSS", "starting_structure": "a measured one from the Crystallography Open Database"}, "notes_on_the_results": {"notes": ["Elastic constants in GPa (atoms relaxed under strains of about 1%, x along a and y in the plane of a and b): C₁₁ = 180, C₁₂ = 64.2, C₁₃ = 60.7, C₂₂ = 42.4, C₂₃ = 7.5, C₃₃ = 120, C₄₄ = 6.2, C₅₅ = 69.7, C₆₆ = 65.6, C₁₅ = −57.8, C₂₅ = 2.0, C₃₅ = −63.4, C₄₆ = −10.6.", "A polycrystal, by Hill's mean: bulk modulus 45.8 GPa, shear modulus 25.3 GPa, Young's modulus 64.1 GPa, Poisson's ratio 0.27. The crystal is so anisotropic that the mean is only a rough guide, since Reuss's and Voigt's bounds put the bulk modulus between 24.2 and 67.4 GPa and the shear modulus between 8.3 and 42.3 GPa."]}, "run_times": {"this_calculation": ["The learned potential PET-OMat, finite-difference Hessian to precondition DFT's relaxation, 9 runs (10 atoms): 12 to 14 s each on 4 vCPUs (AMD EPYC), summing to 1.9 min.", "VASP, revTPSS relaxation in a fixed cell for the elastic constants, 9 runs (10 atoms, 192 k-points): from 59 s (1 step) to 5.2 min (4 steps) on 16 vCPUs, summing to 29 min.", "Together these used 7.9 vCPU-hours."]}}